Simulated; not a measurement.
{"formula": "Ge5SeS4", "space_group": "C2/m", "property": "Seebeck coefficient against doping and temperature", "of": {"carriers": "holes"}, "method": {"name": "Boltzmann equation at a constant relaxation time, on HSE06's bands with spin–orbit coupling, as our own script fitted them to its levels and r²SCAN's", "program": "The DFT code and BoltzTraP2 26.3.1", "known_error": "In our tests on five undoped semimetals at 300 K, it had the wrong sign in two, and missed the measured coefficients by 8 to 79 μV/K, while it gave another, Fe₂VAl, a false gap of about 1 eV. In later tests with the DFT code on ScAs and WSi₂, whose bands overlap by over 1 eV, it had the right signs, and missed their small coefficients by up to 7 μV/K. In our tests on 16 doped crystals with gaps under 1 eV in r²SCAN, it missed 66 measured coefficients by 20 μV/K in the median, and nine in ten by under 70."}, "notes": ["BoltzTraP2 interpolated the bands from 617 k-points that symmetry leaves distinct, and misses further points near the edges by about 7 meV.", "The undoped values hang on the gap, and the coefficient above all on the assumption that electrons and holes have the same relaxation time.", "Each mass is that of one parabolic band with as many holes and the same conductivity or Seebeck coefficient. Those are of the holes alone, and count the undoped crystal's own among them.", "The values without an axis are for grains of all orientations side by side. In so low a symmetry the axes are the conductivity's principal ones, which are found anew at each doping and temperature.", "While one sign of carrier conducts, the coefficient depends on how the relaxation time changes with energy, and not on its length. The second set of values has scattering in proportion to the density of states, which in doped crystals missed measurements by more, nearly always falling short, and sometimes had the wrong sign.", "Doping only moves the Fermi level in the static crystal's bands, which is crude at 10²¹ per cm³. Phonon drag and polarons are left out, and whether the crystal can be so doped or so heated isn't calculated."], "caution": "Some of these results are doubtful; see the notes after them.", "values": {"net_doping_per_cm3": [1e+18, 1e+19, 1e+20, 1e+21], "seebeck_coefficient_microvolt_per_K": {"300 K": [220, 94, 35, null], "600 K": [132, 162, 72, null], "900 K": [80, 147, 112, null]}, "seebeck_coefficient_with_scattering_by_density_of_states_microvolt_per_K": {"300 K": [139, 37, 0, null], "600 K": [150, 84, 5, null], "900 K": [123, 104, 18, null]}, "seebeck_coefficient_by_axis_microvolt_per_K": {"best conducting": {"300 K": [218, 93, 34, null], "600 K": [127, 160, 73, null], "900 K": [77, 150, 113, null]}, "second": {"300 K": [220, 95, 35, null], "600 K": [134, 164, 72, null], "900 K": [84, 145, 113, null]}, "third": {"300 K": [222, 94, 35, null], "600 K": [134, 162, 71, null], "900 K": [81, 147, 111, null]}}, "conductivity_over_relaxation_time_1e18_per_ohm_m_s": {"300 K": [0.52, 4.1, 26, null], "600 K": [1.3, 3.8, 25, null], "900 K": [3.4, 4.7, 23, null]}, "conductivity_over_relaxation_time_by_axis_1e18_per_ohm_m_s": {"best conducting": {"300 K": [0.55, 4.2, 26, null], "600 K": [1.3, 3.9, 25, null], "900 K": [3.5, 4.8, 24, null]}, "second": {"300 K": [0.53, 4.1, 26, null], "600 K": [1.3, 3.9, 25, null], "900 K": [3.5, 4.8, 23, null]}, "third": {"300 K": [0.49, 3.9, 24, null], "600 K": [1.2, 3.6, 23, null], "900 K": [3.3, 4.5, 22, null]}}, "undoped_seebeck_coefficient_microvolt_per_K": {"300 K": 137, "600 K": 89, "900 K": 68}, "undoped_seebeck_coefficient_with_scattering_by_density_of_states_microvolt_per_K": {"300 K": 245, "600 K": 156, "900 K": 124}, "undoped_seebeck_coefficient_by_axis_microvolt_per_K": {"best conducting": {"300 K": 132, "600 K": 83, "900 K": 64}, "second": {"300 K": 136, "600 K": 92, "900 K": 72}, "third": {"300 K": 143, "600 K": 92, "900 K": 69}}, "undoped_conductivity_over_relaxation_time_1e18_per_ohm_m_s": {"300 K": 0.1, "600 K": 1.1, "900 K": 3.4}, "undoped_conductivity_over_relaxation_time_by_axis_1e18_per_ohm_m_s": {"best conducting": {"300 K": 0.11, "600 K": 1.2, "900 K": 3.5}, "second": {"300 K": 0.1, "600 K": 1.1, "900 K": 3.4}, "third": {"300 K": 0.094, "600 K": 1.1, "900 K": 3.2}}, "undoped_carriers_of_each_sign_per_cm3": {"300 K": 1.4e+17, "600 K": 2e+18, "900 K": 7.4e+18}, "fermi_level_below_the_valence_band_top_eV": {"300 K": [0.02, 0.12, 0.36, null], "600 K": [0.0, 0.09, 0.35, null], "900 K": [0.01, 0.07, 0.32, null]}, "conductivity_mass_in_electron_masses": {"300 K": [0.055, 0.069, 0.11, null], "600 K": [0.07, 0.077, 0.12, null], "900 K": [0.087, 0.09, 0.12, null]}, "seebeck_mass_in_electron_masses": {"300 K": [0.12, 0.15, 0.25, null], "600 K": [0.16, 0.17, 0.27, null], "900 K": [0.2, 0.21, 0.3, null]}, "highest_power_factor_over_relaxation_time_1e10_W_per_m_K2_s": {"300 K": 3.6, "600 K": 16, "900 K": 43}, "doping_at_that_power_factor_per_cm3": {"300 K": 2e+20, "600 K": 2e+20, "900 K": 3e+20}, "seebeck_coefficient_at_that_power_factor_microvolt_per_K": {"300 K": 28, "600 K": 60, "900 K": 93}, "with_a_coefficient_of_at_least_100_microvolt_per_K": {"highest_power_factor_over_relaxation_time_1e10_W_per_m_K2_s": {"300 K": 3.6, "600 K": 12, "900 K": 34}, "doping_at_that_power_factor_per_cm3": {"300 K": 9e+18, "600 K": 4e+19, "900 K": 2e+20}, "seebeck_coefficient_at_that_power_factor_microvolt_per_K": {"300 K": 100, "600 K": 101, "900 K": 100}}, "gap_of_these_bands_eV": 0.14}, "structure": {"cell": {"a": 12.755, "b": 3.851, "c": 9.456, "beta": 119.45}, "sites": [["Ge", "2a", 0, 0, 0], ["Ge", "4i", 0.2046, 0, 0.8021], ["Ge", "4i", 0.4024, 0, 0.614], ["Se", "2c", 0, 0, 0.5], ["S", "4i", 0.1998, 0, 0.2923], ["S", "4i", 0.4049, 0, 0.105]], "relaxed_in": "r²SCAN", "starting_structure": "a calculated one from the Alexandria database"}, "ground_state": {"method": "r²SCAN", "program": "dft", "energy_above_hull_meV_per_atom": 156, "magnetic_order": "none"}, "notes_on_the_results": {"notes": ["The bands are r²SCAN's, corrected by a fit to HSE06's own levels at 53 k-points. Near the edges the fit misses a point that is left out of it by about 11 meV, on average.", "The bands have a gap of 0.14 eV, against a gap of 0.02 eV in r²SCAN with spin–orbit coupling. A narrow gap or an overlap can change much with the method, and these results with it. HSE06 was made self-consistent on a thin k-mesh, which can widen a narrow gap by about 0.05 eV.", "Within 0.3 eV of their top, the valence bands have maxima at the zone-boundary point k = (1, 0, −0.5) (one valley), at the zone-boundary point k = (0.5, 0.5, −0.5) (2 valleys, 0.01 eV lower) and at the zone-boundary point k = (0, 0, 0.5) (one valley, 0.02 eV lower). Here k is in the reciprocal axes of the conventional cell. Valleys with a barrier of under 15 meV between them count as one.", "If the real crystal has a gap, even HSE06 may leave it too narrow or closed, since the structure was relaxed without one, which can move the bonds that set it.", "The undoped crystal's own electrons and holes change the coefficient by 10 μV/K or more up to 10¹⁸ per cm³ at 600 K and up to 10¹⁹ at 900 K, and the second set's often at heavier doping and lower temperature too. Those values hang on the gap, and on giving electrons and holes the same relaxation time.", "A null Seebeck coefficient at one doping is where the Fermi level would lie over 0.5 eV beyond the gap, which wasn't calculated.", "The highest power factor is sought among the dopings of 10¹⁷ to 10²¹ per cm³ that give the coefficient the carriers' own sign, and leave the Fermi level within 0.5 eV of the gap. At 300, 600 and 900 K it is still rising at one of those limits. At 300, 600 and 900 K its coefficient is under 100 μV/K in size, so the carriers' own conduction of heat would leave a poor thermoelectric.", "The remaining notes are on the crystal's structure and ground state.", "The ground state's bands, in r²SCAN, touch or overlap only slightly, and that functional can close a real gap."]}, "run_times": {"this_property": ["r²SCAN+SOC single point with band energies, 11 runs (10 atoms, 108 k-points): from 10 s (bands at 11 k-points) to 31 s (bands at 88 k-points) on 16 vCPUs (AMD EPYC), summing to 4.1 min.", "Gaussian-process model of a hybrid's correction to the bands, 4 runs: 2 s each on 4 vCPUs (AMD EPYC), summing to 8 s.", "HSE06+SOC single point with band energies, 3 runs (10 atoms, 24 k-points, light settings): from 63 s (bands at 12 k-points) to 95 s (bands at 18 k-points) on 16 vCPUs (AMD EPYC), summing to 3.9 min.", "BoltzTraP2, band interpolation and Boltzmann transport (10 atoms, 9 bands, 617 irreducible k-points): 34 s on 4 vCPUs (AMD EPYC).", "BoltzTraP2, band interpolation and search for valleys (10 atoms, 9 bands, 617 irreducible k-points): 27 s on 4 vCPUs (AMD EPYC).", "Together these used 2.2 vCPU-hours."]}}